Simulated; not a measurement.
{"material": "amorphous SiO₂/largely crystalline HfO₂ with an oxide layer of U, at 3.6×10¹⁴ cations/cm²", "family": "thinner and thicker dipole layers between amorphous silica and largely crystalline hafnia", "design": {"dopant": "U", "codopant": null, "share": 50, "cations": 4}, "added_cations_1e14_per_cm2": {"U": 3.63}, "method": "Learned potentials made this structure. NEP89 quenched the two films, and PET-MAD relaxed them, and then, with every mass set to 25 u, melted the middle of the stack at 5000 K, held it at 3200 K for 4.5 ps, cooled it to 1400 K in 9 ps and then to 100 K, and relaxed it. r²SCAN at 500 eV (PAW, Γ point, dipole correction) then relaxed it for up to 12 steps, towards 0.12 eV/Å. Atoms tagged 0 stayed where the potentials put them, and those tagged 2 moved as one body. The undoped stacks' and crystalline oxides' values were calculated beforehand in the DFT code, with the same PAW files. A threshold shift is the vacuum step of a blank, which is the same stack with a layer of HfO₂, less this stack's. The blank's layer has as many cations as this one. What HSE06 adds to the blank is taken from a blank with eight. No cell was tested for whether bonds still join the silica to the hafnia.", "check_against_measurements": "At this dose the method failed its check. With La, Al and Y, mean shifts from the blank were 0.165 V off, where predicting no shift gives 0.166, though the three came out in the measured order. From the stack with no layer, which wasn't the check's zero, they were 0.05 V off. The measured values were interpolated or scaled from other doses, and the other elements and quantities are unchecked at this one. No measured shift was compared for U.", "limits": "There is no silicon channel, gate metal or fixed charge, and the layer was put at the interface by hand. The potentials have no explicit long-range electrostatics. PET-MAD's energies favour large dipoles more than r²SCAN's do, so it probably exaggerates differences between layers. The slab's free faces can set its gap. The melt's height is fixed by an assumed volume for each oxide, which the added thickness mostly repeats.", "note": "This is one small glass. Its step scatters from glass to glass by 0.6 to 1.2 V, depending on the layer, so only the mean of many is a prediction. A state's shares are as the DFT code divides it among the atoms, and another division would give other shares.", "zero_of_the_shifts": "The blank only adds HfO₂ to HfO₂, which should shift nothing, yet its vacuum step lies 0.21 ± 0.05 V from that of the stack with no layer, for an unknown cause. So the zero of these shifts is unsure by about that much, and those from the blank were mostly more negative than the measured ones.", "threshold_shift_of_all_cells_V": {"mean": -0.295, "standard_error": 0.068, "cells": 122, "mean_from_the_stack_with_no_layer": -0.094}, "r2SCAN": {"vacuum_step_hafnia_less_silica_eV": -0.897, "slab_gap_eV": 1.492, "highest_filled_state_shares": {"Si": 0.0, "O": 0.95, "Hf": 0.05, "U": 0.0}, "lowest_empty_state_shares": {"Si": 0.0, "O": 0.1, "Hf": 0.0, "U": 0.89}, "threshold_shift_V": -0.705, "largest_force_left_eV_per_angstrom": 0.113, "dopants": {"U": {"effective_coordination_number": 4.12, "oxygen_bond_angstrom": 1.999, "share_of_its_oxygens_on_Si": 0.24, "share_of_its_oxygens_on_Hf": 0.53}}, "Si_O_Si_bridges": 45, "oxygens_on_one_Si": 6, "O_O_bonds": 0}, "structure_from_the_learned_potentials": {"cell_angstrom": [10.5, 10.5, 29.0], "elements": "Si Si O O Si O O Si O Si Si Si O O O O Si Si O O O O Si O O O O O Si O Si O O O O O Si O Si O Si O O O O O O O O O Si O Si Si Si Si O Si O O O O O Si Si O O O O O O Si O O O O O O Hf O O O O O Hf O O Hf O Hf O O Hf O O O Hf Hf O Hf Hf O O Hf O O O O Hf Hf O Hf Hf Hf O O O O Hf O O O O O O O Hf O Hf Hf O O Hf O O O O Hf Hf Hf O Hf O O O O O U O O O U U U O O O O O O", "tags": "1001111011100101110100101010010110101001110001111110100011100001001110101122122121122222211111211212222112122221212111122211111121222121212111221111111111111111", "positions_angstrom": [[6.549, 1.379, 14.17], [10.06, 7.42, 6.59], [2.42, 7.739, 7.728], [3.688, 8.115, 10.038], [0.674, 10.424, 13.942], [0.632, 3.478, 9.742], [6.132, 5.636, 10.436], [6.4, 3.985, 7.136], [7.938, 0.983, 10.903], [2.472, 1.505, 12.187], [8.156, 2.34, 11.732], [7.18, 6.887, 6.284], [9.618, 8.591, 7.642], [4.07, 1.303, 12.135], [2.889, 2.609, 8.653], [0.628, 9.278, 9.973], [0.504, 3.587, 11.358], [7.4, 4.711, 9.936], [6.654, 5.325, 6.194], [0.259, 5.1, 11.9], [2.307, 5.9, 5.933], [6.117, 7.909, 5.553], [4.861, 5.188, 11.344], [0.992, 3.598, 7.127], [4.035, 4.249, 10.323], [8.722, 7.001, 5.724], [9.768, 7.547, 11.458], [6.251, 1.048, 8.7], [8.091, 9.01, 8.007], [4.948, 4.529, 12.798], [3.432, 8.661, 8.579], [1.927, 0.738, 10.876], [2.002, 0.798, 13.581], [0.709, 1.144, 8.574], [7.636, 2.182, 13.244], [4.889, 4.062, 7.706], [9.38, 6.019, 11.813], [2.571, 5.163, 8.407], [4.986, 8.916, 6.178], [1.806, 7.844, 11.883], [1.498, 0.06, 9.485], [0.172, 9.743, 12.564], [0.806, 8.001, 5.686], [0.138, 6.085, 7.351], [6.625, 2.439, 6.555], [5.632, 10.192, 10.805], [7.28, 3.402, 10.884], [8.481, 5.966, 13.153], [9.721, 2.704, 11.808], [8.715, 5.498, 10.4], [3.372, 7.956, 11.587], [2.778, 10.134, 8.571], [0.437, 8.62, 11.457], [1.266, 2.675, 8.462], [3.678, 4.028, 8.773], [6.469, 0.862, 7.076], [3.99, 6.495, 11.917], [4.95, 10.44, 12.24], [5.241, 2.242, 14.361], [7.447, 4.266, 8.336], [7.717, 10.283, 7.02], [4.834, 8.659, 7.784], [3.55, 8.438, 5.492], [6.889, 0.215, 9.966], [1.484, 5.181, 7.181], [7.299, 7.582, 7.77], [1.855, 3.008, 12.079], [7.776, 9.449, 9.499], [8.692, 8.951, 14.407], [5.354, 0.035, 6.151], [4.01, 9.137, 12.469], [2.321, 7.546, 6.114], [3.464, 4.193, 17.436], [7.829, 0.816, 19.853], [3.656, 4.299, 23.457], [6.101, 7.794, 23.505], [10.446, 0.724, 19.497], [6.421, 6.042, 21.693], [7.538, 0.794, 21.973], [9.44, 6.736, 15.874], [3.7, 6.038, 21.497], [5.96, 5.835, 14.833], [2.52, 7.801, 19.911], [8.955, 9.541, 21.496], [7.538, 4.293, 21.979], [8.909, 7.794, 23.454], [3.655, 0.794, 23.448], [2.289, 7.791, 21.975], [6.096, 0.789, 23.498], [1.478, 4.388, 17.215], [2.772, 0.729, 19.738], [4.919, 4.543, 19.507], [8.966, 9.718, 19.411], [7.856, 4.035, 19.839], [8.902, 0.796, 23.449], [2.546, 9.378, 17.728], [2.476, 7.57, 16.565], [10.203, 6.041, 23.082], [10.26, 8.968, 17.806], [2.29, 4.293, 21.979], [4.954, 9.54, 23.076], [6.42, 2.544, 21.691], [1.175, 9.542, 21.695], [4.196, 2.535, 16.022], [1.708, 6.299, 17.955], [6.1, 4.289, 23.508], [7.401, 1.059, 15.555], [8.948, 2.547, 21.497], [4.952, 6.04, 23.084], [2.286, 0.794, 21.977], [3.699, 2.55, 21.498], [6.474, 4.05, 18.378], [7.541, 7.791, 21.978], [3.597, 2.778, 19.293], [1.17, 6.041, 21.688], [8.405, 4.009, 15.352], [5.855, 3.303, 16.627], [7.813, 8.038, 19.653], [9.168, 2.536, 19.411], [8.907, 4.299, 23.454], [3.702, 9.539, 21.492], [1.169, 2.542, 21.687], [3.184, 3.734, 14.575], [5.02, 7.5, 19.661], [2.414, 2.087, 17.548], [9.995, 0.942, 14.386], [1.388, 0.479, 18.103], [2.345, 4.319, 19.824], [10.202, 9.541, 23.084], [3.492, 6.058, 19.254], [0.851, 7.79, 23.504], [0.845, 0.794, 23.506], [4.951, 2.542, 23.083], [4.744, 0.727, 16.504], [0.85, 4.29, 23.505], [7.982, 2.416, 17.765], [3.658, 7.792, 23.447], [3.84, 9.255, 19.416], [10.2, 2.542, 23.081], [6.436, 7.745, 18.23], [5.417, 2.087, 18.88], [6.393, 0.872, 17.545], [6.425, 9.54, 21.685], [8.948, 6.044, 21.496], [4.146, 7.094, 17.391], [3.652, 7.366, 14.637], [1.968, 5.805, 15.563], [9.37, 2.41, 15.848], [7.226, 8.006, 16.291], [6.951, 5.832, 17.594], [10.446, 3.489, 18.219], [3.665, 5.516, 14.269], [7.735, 6.157, 15.287], [9.29, 9.119, 16.085], [0.567, 3.428, 15.642], [5.56, 9.661, 18.435], [0.909, 9.332, 15.169], [10.294, 0.914, 16.844], [7.992, 9.987, 17.636], [6.087, 0.024, 13.378]]}, "structure_after_r2SCAN": {"cell_angstrom": [10.5, 10.5, 29.0], "elements": "Si Si O O Si O O Si O Si Si Si O O O O Si Si O O O O Si O O O O O Si O Si O O O O O Si O Si O Si O O O O O O O O O Si O Si Si Si Si O Si O O O O O Si Si O O O O O O Si O O O O O O Hf O O O O O Hf O O Hf O Hf O O Hf O O O Hf Hf O Hf Hf O O Hf O O O O Hf Hf O Hf Hf Hf O O O O Hf O O O O O O O Hf O Hf Hf O O Hf O O O O Hf Hf Hf O Hf O O O O O U O O O U U U O O O O O O", "tags": "1001111011100101110100101010010110101001110001111110100011100001001110101122122121122222211111211212222112122221212111122211111121222121212111221111111111111111", "positions_angstrom": [[6.735, 1.27, 14.16], [10.06, 7.42, 6.59], [2.42, 7.739, 7.728], [3.679, 8.102, 10.039], [0.684, 10.448, 13.866], [0.66, 3.502, 9.734], [6.154, 5.649, 10.398], [6.4, 3.985, 7.136], [7.96, 1.0, 10.849], [2.535, 1.5, 12.164], [8.226, 2.326, 11.706], [7.18, 6.887, 6.284], [9.618, 8.591, 7.642], [4.134, 1.286, 12.172], [2.889, 2.609, 8.653], [0.637, 9.272, 9.96], [0.554, 3.575, 11.349], [7.436, 4.724, 9.93], [6.654, 5.325, 6.194], [0.278, 5.079, 11.895], [2.307, 5.9, 5.933], [6.117, 7.909, 5.553], [4.89, 5.203, 11.307], [0.992, 3.598, 7.127], [4.053, 4.247, 10.317], [8.722, 7.001, 5.724], [9.795, 7.541, 11.518], [6.251, 1.048, 8.7], [8.091, 9.01, 8.007], [5.074, 4.525, 12.75], [3.432, 8.661, 8.579], [1.991, 0.735, 10.854], [2.046, 0.772, 13.536], [0.709, 1.144, 8.574], [7.763, 2.113, 13.224], [4.889, 4.062, 7.706], [9.405, 6.0, 11.799], [2.571, 5.163, 8.407], [4.986, 8.916, 6.178], [1.822, 7.902, 11.92], [1.503, 0.061, 9.482], [0.133, 9.819, 12.488], [0.806, 8.001, 5.686], [0.138, 6.085, 7.351], [6.625, 2.439, 6.555], [5.643, 10.188, 10.794], [7.36, 3.44, 10.913], [8.488, 5.869, 13.129], [9.799, 2.649, 11.762], [8.745, 5.54, 10.365], [3.387, 7.947, 11.598], [2.778, 10.134, 8.571], [0.444, 8.637, 11.453], [1.266, 2.675, 8.462], [3.678, 4.028, 8.773], [6.469, 0.862, 7.076], [3.969, 6.459, 11.916], [5.003, 10.41, 12.252], [5.458, 2.184, 14.383], [7.447, 4.266, 8.336], [7.717, 10.283, 7.02], [4.834, 8.659, 7.784], [3.55, 8.438, 5.492], [6.895, 0.212, 9.956], [1.484, 5.181, 7.181], [7.299, 7.582, 7.77], [1.921, 3.007, 12.055], [7.777, 9.439, 9.499], [8.757, 8.938, 14.384], [5.354, 0.035, 6.151], [4.074, 9.097, 12.484], [2.321, 7.546, 6.114], [3.788, 4.013, 17.318], [8.119, 0.566, 19.894], [3.918, 4.05, 23.484], [6.364, 7.545, 23.532], [10.705, 0.478, 19.492], [6.684, 5.793, 21.719], [7.8, 0.545, 21.999], [9.548, 6.631, 15.768], [3.963, 5.79, 21.523], [6.035, 5.508, 14.982], [2.775, 7.569, 19.935], [9.217, 9.292, 21.522], [7.801, 4.044, 22.005], [9.171, 7.545, 23.48], [3.917, 0.546, 23.474], [2.552, 7.542, 22.001], [6.359, 0.54, 23.524], [1.764, 4.129, 17.331], [3.025, 0.48, 19.747], [5.175, 4.288, 19.52], [9.209, 9.458, 19.416], [8.102, 3.783, 19.855], [9.165, 0.547, 23.476], [2.732, 9.16, 17.744], [2.75, 7.35, 16.683], [10.465, 5.792, 23.108], [10.434, 8.758, 17.736], [2.552, 4.044, 22.006], [5.217, 9.29, 23.103], [6.682, 2.295, 21.717], [1.437, 9.293, 21.721], [4.4, 2.392, 16.019], [2.011, 6.045, 18.036], [6.363, 4.04, 23.535], [7.56, 0.862, 15.533], [9.211, 2.298, 21.523], [5.214, 5.791, 23.111], [2.549, 0.545, 22.004], [3.962, 2.301, 21.525], [6.731, 3.824, 18.402], [7.804, 7.542, 22.005], [3.898, 2.502, 19.374], [1.433, 5.792, 21.714], [8.598, 3.924, 15.507], [6.128, 2.87, 16.749], [8.05, 7.811, 19.659], [9.396, 2.265, 19.472], [9.169, 4.05, 23.481], [3.965, 9.29, 21.519], [1.432, 2.293, 21.714], [3.344, 3.584, 14.517], [5.3, 7.296, 19.743], [2.596, 1.981, 17.66], [10.079, 1.024, 14.362], [1.624, 0.294, 18.108], [2.619, 4.064, 19.796], [10.464, 9.292, 23.11], [3.779, 5.834, 19.333], [1.114, 7.54, 23.531], [1.108, 0.545, 23.533], [5.214, 2.293, 23.11], [4.808, 0.568, 16.541], [1.112, 4.041, 23.531], [8.24, 2.138, 17.801], [3.921, 7.544, 23.473], [4.063, 9.032, 19.444], [10.463, 2.293, 23.108], [6.636, 7.556, 18.266], [5.705, 1.817, 18.99], [6.536, 0.69, 17.496], [6.688, 9.291, 21.711], [9.211, 5.795, 21.523], [4.416, 6.929, 17.509], [3.85, 7.215, 14.749], [2.205, 5.605, 15.629], [9.599, 2.307, 15.983], [7.328, 7.8, 16.237], [7.143, 5.624, 17.593], [10.625, 3.242, 18.213], [3.809, 5.37, 14.28], [7.833, 5.974, 15.293], [9.401, 8.984, 16.045], [0.804, 3.298, 15.72], [5.735, 9.441, 18.393], [0.892, 9.329, 15.051], [10.546, 0.757, 16.827], [8.162, 9.764, 17.655], [6.177, -0.04, 13.353]]}, "run_times": ["melt and quench of 2 cells with the learned potential PET-MAD, 64 runs (160 atoms): 1,976 to 4,891 s each on 4 vCPUs (AMD EPYC, Intel Xeon).", "r²SCAN relaxation, 128 runs (160 atoms): 357 to 4,882 s each on 16 vCPUs (AMD EPYC, Intel Xeon).", "HSE06 single point, 4 runs (160 atoms): 571 to 777 s each on 16 vCPUs (AMD EPYC)."]}